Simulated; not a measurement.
{"fragment": "CH3CH2CH3", "formula": "C3H8", "face": "Mo(321)", "about": "Part of a network of reactions for the thermal atomic layer deposition of Mo on itself. The slab was cut from the crystal at rev-vdW-DF2's lattice (a = 3.149 Å), and is 8.2 Å thick, with its lowest 45% of atoms held. It has narrow (110) terraces, between close-packed steps. In rev-vdW-DF2's tests of this slab with Cl, CO and an adatom, a finer k-mesh than the energies' moved an energy of adsorption by up to 0.02 eV (0.9%), a wider cell (where the site was the same) by 0.010 eV (0.5%), and more held layers by 0.007 eV (0.4%), where the percentages are of those energies' mean size.", "method": "Plane-wave PAW DFT. rev-vdW-DF2 made the structures and vibrations, from starts that learned potentials proposed, and r²SCAN+rVV10, optB88-vdW and RPBE are single points on those structures. optB88-vdW is close kin to rev-vdW-DF2, so their agreement shows little, and RPBE has no dispersion, so it binds large fragments too weakly. A star marks what is adsorbed. Each fragment is alone in its cell on a clean face, where a film that grows is crowded and rough. Energies are electronic, with no zero-point energy unless they say so. The slab is Mo66, with its lowest 30 atoms held, in a cell of 1.11 nm² by 25 Å, with a dipole correction. Its k-mesh is 2×2 shifted for structures and 3×3 for energies, which are extrapolated from a Gaussian smearing of 0.2 eV. Each energy had a search for lower electronic states. rev-vdW-DF2's also tested for a magnet, and the other methods have spin only where it found one. Free molecules and solids were relaxed in rev-vdW-DF2 too, in cells and meshes of their own, and each method has one cutoff for them and the slab. Atoms count as bonded within 1.22 times the sum of their covalent radii plus 0.1 Å, and hollows of different stacking aren't told apart. Wavenumbers are with the slab held still, so by the reduced mass the stretch of a bond to one of its atoms is too low, by up to about half where that atom is much the lighter.", "search": "The learned potential PET-MAD relaxed 112 starts, which were made by docking it at random sites. It then tried 64 changes to the lowest. Another learned potential relaxed 144 more starts. DFT relaxed 5 of the proposed structures.", "known_errors": ["Against 9 binding energies of H, O and small molecules on Ru, Rh and Ir, derived from measurements, the mean absolute error was 0.33 eV (29% of the mean size) in rev-vdW-DF2, 0.49 (43%) in r²SCAN+rVV10, 0.33 (29%) in optB88-vdW and 0.29 (25%) in RPBE. In rev-vdW-DF2, all of them were too strong. RPBE's error is mostly that of NH₃ and two alkanes, which it binds too weakly or not at all. In rev-vdW-DF2, 7 differences between them of over 0.2 eV (0.61 on average) were 25% off, and 100% had the right sign. So rev-vdW-DF2 missed our pass mark (0.2 eV and 25%, with differences under 50% off and 85% right in sign). Trends between faces are barely tested. No measured case had a halogen, a precursor or a large ligand, or was on Mo or a compound.", "A random 75 early fragments were searched again, about three times as hard and from another seed. In rev-vdW-DF2 that found a state over 0.1 eV lower (3% of a mean formation energy) in 6 of them, by at most 0.8 eV. The larger ones among them had had about 50 to 65 starts on PET-MAD, where later ones have 112."], "adsorption_energy_eV": {"reaction": "CH3CH2CH3(g) → CH3CH2CH3*", "rev-vdW-DF2": -0.53, "r²SCAN+rVV10": -0.73, "optB88-vdW": -0.54, "RPBE": 0.21, "range": "0.94 eV, 187% of their mean size (0.20 eV without RPBE)", "signs": "differ, but only by RPBE's"}, "formation_energy_eV": {"reaction": "3 CH4(g) → CH3CH2CH3* + 2 H2(g)", "rev-vdW-DF2": 0.81, "r²SCAN+rVV10": 0.78, "optB88-vdW": 0.79, "RPBE": 1.81, "range": "1.03 eV, 98% of their mean size (0.03 eV without RPBE)", "signs": "agree"}, "desorption": {"about": "Whole, by detailed balance with an ideal gas, assuming that every collision sticks with no barrier, on 15 sites a nm². It may react sooner. The adsorbate's atoms vibrate harmonically on a rigid slab, with imaginary modes and those under 50 cm⁻¹ raised to that, which understates the entropy of what is loosely bound.", "°C": [200, 300, 400], "rev-vdW-DF2_zero_point_change_on_adsorbing_eV": -0.0, "free_energy_of_adsorption_at_10_Pa_eV": {"rev-vdW-DF2": [0.65, 0.9, 1.13], "r²SCAN+rVV10": [0.45, 0.69, 0.93], "optB88-vdW": [0.64, 0.88, 1.12]}, "log10_rate_constant_per_s": {"rev-vdW-DF2": [11.1, 11.9, 12.5], "r²SCAN+rVV10": [8.9, 10.1, 11.0], "optB88-vdW": [10.9, 11.8, 12.4], "range": [2.2, 1.8, 1.5]}, "unbound_at_this_structure_or_too_weakly_bound_for_a_rate_in": ["RPBE"]}, "in_rev-vdW-DF2": {"bonded": "no bond to the slab", "bonds_to_the_slab_Å": "none, and the nearest contact is 2.27 Å", "own_bonds_Å": {"C1–C5": 1.53, "C5–C8": 1.53}, "bader_charge_e": -0.05, "bader_charges_e": {"C1": -0.04, "C5": 0.07, "C8": -0.04}, "work_function_eV": {"clean": 4.45, "with_it": 3.68}, "largest_move_of_a_slab_atom_Å": 0.11, "wavenumbers_cm-1": "37 70 80 130 168 170 335 384 395 771 856 864 933 1041 1091 1192 1275 1279 1312 1317 1399 1417 1437 1474 1482 2734 2738 2799 2801 2938 2974 2994 3004", "poses_and_their_eV_above_it_on_the_structures_mesh": [["no bond to the slab", 0.0], ["no bond to the slab", 0.04], ["C to 1 Mo", 0.05]], "structure_Å": "C1 0.00 0.00 2.68; H2 0.54 0.49 1.84; H3 0.77 -0.50 3.29; H4 -0.69 -0.80 2.32; C5 -0.78 1.05 3.47; H6 -0.08 1.81 3.85; H7 -1.24 0.57 4.35; C8 -1.87 1.74 2.65; H9 -2.44 2.48 3.23; H10 -2.62 0.99 2.29; H11 -1.41 2.31 1.80"}, "run_times": ["a search for a fragment's poses with the learned potential PET-MAD (77 atoms): 319 s on 16 vCPUs (AMD EPYC).", "relaxations with a learned potential, and not DFT (77 atoms): 25 s on one shared H100.", "rev-vdW-DF2 relaxation of a slab, 6 runs (66 to 77 atoms): 29 to 224 s each on 16 vCPUs (AMD EPYC, Intel Xeon).", "rev-vdW-DF2 single point on a slab, with a search for lower electronic states, 3 runs (66 to 77 atoms): 16 to 573 s each on 16 vCPUs (AMD EPYC).", "r²SCAN+rVV10 single point on a slab, with a search for lower electronic states, 2 runs (66 to 77 atoms): 117 to 253 s each on 16 vCPUs (AMD EPYC, Intel Xeon).", "optB88-vdW single point on a slab, with a search for lower electronic states, 2 runs (66 to 77 atoms): 36 to 79 s each on 16 vCPUs (AMD EPYC, Intel Xeon).", "RPBE single point on a slab, with a search for lower electronic states, 2 runs (66 to 77 atoms): 34 to 134 s each on 16 vCPUs (AMD EPYC, Intel Xeon).", "rev-vdW-DF2 force constants of an adsorbate by finite differences in the DFT code, 2 runs (77 atoms): 1,138 to 1,901 s each on 16 vCPUs (Intel Xeon)."]}